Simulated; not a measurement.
{"formula": "C30H44S4", "space_group": "P-1", "property": "band gap", "method": {"name": "HSE06, without phonons or spin–orbit coupling, but for the values that name the coupling", "program": "dft", "known_error": ""}, "notes": ["Coordinates of k are in the reciprocal axes of the conventional cell."], "values": {"band_gap_eV": 3.54, "gap_type": "indirect", "valence_top_at": "zone-boundary point k = (0.5, −0.5, 0.5)", "conduction_bottom_at": "Γ", "least_direct_gap_eV": 3.61, "least_direct_gap_at": "zone-boundary point k = (0.5, −0.5, 0.5)", "band_gap_with_spin_orbit_eV": 3.54}, "structure": {"cell": {"a": 8.284, "b": 8.941, "c": 10.487, "alpha": 112.02, "beta": 92.75, "gamma": 107.45}, "sites": [["C", "2i", 0.0249, 0.2903, 0.1048], ["C", "2i", 0.0369, 0.8423, 0.8546], ["C", "2i", 0.0501, 0.7419, 0.392], ["C", "2i", 0.0645, 0.0996, 0.2274], ["C", "2i", 0.1387, 0.3706, 0.6455], ["C", "2i", 0.1609, 0.6898, 0.4757], ["C", "2i", 0.2175, 0.921, 0.902], ["C", "2i", 0.2475, 0.3222, 0.7339], ["C", "2i", 0.2554, 0.2041, 0.2711], ["C", "2i", 0.2896, 0.8487, 0.9761], ["C", "2i", 0.3501, 0.8016, 0.5146], ["C", "2i", 0.3542, 0.1423, 0.3552], ["C", "2i", 0.4345, 0.4406, 0.778], ["C", "2i", 0.4557, 0.749, 0.6017], ["C", "2i", 0.4692, 0.9322, 0.0204], ["H", "2i", 0.0079, 0.1015, 0.3204], ["H", "2i", 0.0463, 0.9641, 0.1651], ["H", "2i", 0.0625, 0.8768, 0.4511], ["H", "2i", 0.0993, 0.7366, 0.2956], ["H", "2i", 0.111, 0.6927, 0.5714], ["H", "2i", 0.1565, 0.3745, 0.1244], ["H", "2i", 0.15, 0.5053, 0.7019], ["H", "2i", 0.1482, 0.5553, 0.4152], ["H", "2i", 0.1902, 0.3632, 0.5497], ["H", "2i", 0.1914, 0.3243, 0.827], ["H", "2i", 0.2401, 0.1889, 0.6752], ["H", "2i", 0.2726, 0.3393, 0.3333], ["H", "2i", 0.2984, 0.1449, 0.4484], ["H", "2i", 0.3116, 0.2005, 0.178], ["H", "2i", 0.3392, 0.0076, 0.2934], ["H", "2i", 0.3627, 0.9365, 0.5729], ["H", "2i", 0.4008, 0.7539, 0.6958], ["H", "2i", 0.4025, 0.7954, 0.4192], ["H", "2i", 0.4438, 0.5734, 0.839], ["H", "2i", 0.4422, 0.6137, 0.5432], ["H", "2i", 0.4938, 0.438, 0.6867], ["H", "2i", 0.4889, 0.5952, 0.158], ["S", "2i", 0.1328, 0.6816, 0.9895], ["S", "2i", 0.3694, 0.0937, 0.8878]], "relaxed_in": "r²SCAN+rVV10", "starting_structure": "a measured one from the Crystallography Open Database"}, "ground_state": {"method": "r²SCAN+rVV10", "program": "dft", "energy_above_hull_meV_per_atom": 77, "band_gap_eV": 2.94, "magnetic_order": "none"}, "notes_on_the_results": {"notes": ["Spin–orbit coupling doesn't change the gap in r²SCAN on this structure, and so is taken not to change HSE06's."]}, "run_times": {"this_property": ["HSE06 single point with band energies (78 atoms, 18 k-points, bands at 6 k-points): 41 s on 32 vCPUs (Intel Xeon).", "r²SCAN single point, 2 runs (78 atoms): 8 s (18 k-points) and 49 s (72 k-points) on 16 vCPUs.", "r²SCAN single point with band energies, 2 runs (78 atoms, 18 k-points): 35 s (bands at 49 k-points) and 38 s (bands at 70 k-points) on 16 vCPUs (Intel Xeon).", "r²SCAN+SOC single point with band energies (78 atoms, 18 k-points, with a search for the band edges over many further k-points): 24 s on 16 vCPUs (AMD EPYC).", "Together these used 63 vCPU-minutes.", "Of these, the runs added for a study of the band edges with spin–orbit coupling (methods run: r²SCAN, r²SCAN+SOC) used 41 vCPU-minutes.", "A calculation may also rest on runs that weren't added for it."]}}